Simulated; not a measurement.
{"formula": "Rh5Zn4In", "space_group": "P4/mmm", "property": "Bader charges", "method": {"name": "r²SCAN, with Bader's analysis of the density", "program": "our DFT code", "known_error": "In our tests on over 100 crystals, our DFT code's and VASP's mean charges of an element differed by 0.01 e in the median, and by about 0.3 e at most, in perchlorates, where our DFT code's match a calculation with all the electrons."}, "notes": ["Sites are numbered by element in the order of the structure's list, and are given only where an element's atoms differ by 0.05 e or more.", "A Bader charge is not an oxidation state: in a salt it's usually smaller, and in an alloy it also counts how the atoms share the space.", "Our own script averages the atoms' charges, and gives any maximum of the density on a bond between two like atoms of a non-metal or metalloid to those atoms.", "Electrons between the atoms, as in an electride, count as an atom's unless the density has a maximum there."], "structure": {"cell": {"a": 3.036, "c": 15.096}, "sites": [["Rh", "1a", 0, 0, 0], ["Rh", "2g", 0, 0, 0.1937], ["Rh", "2g", 0, 0, 0.3883], ["Zn", "2h", 0.5, 0.5, 0.0966], ["Zn", "2h", 0.5, 0.5, 0.2893], ["In", "1d", 0.5, 0.5, 0.5]], "relaxed_in": "r²SCAN", "starting_structure": "a calculated one from the Alexandria database"}, "values": {"mean_charges_e": {"Rh": -0.51, "Zn": 0.46, "In": 0.7}, "charges_of_unlike_sites_e": {"Rh1": -0.46, "Rh2": -0.47, "Rh3": -0.58}, "mean_basin_volumes_Å3": {"Rh": 16.5, "Zn": 10.6, "In": 14.1}}, "ground_state": {"method": "r²SCAN", "program": "our DFT code", "energy_above_hull_meV_per_atom": 6, "magnetic_order": "none"}, "run_times": {"this_property": ["Our DFT code, r²SCAN single point with Bader charges (10 atoms, 676 k-points): 32 s on 4 vCPUs (AMD EPYC)."]}}